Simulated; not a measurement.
{"formula": "CaCrO4·H2O", "space_group": "Pbca", "property": "a calculation that gave no result", "of": {"calculation": "Bader's analysis"}, "method": {"name": "Bader's analysis, for the crystal as relaxed in r²SCAN", "program": "dft"}, "notes": ["The remaining notes are on the crystal's structure and ground state.", "In a chromate or an alkali metal's vanadate, the gap in r²SCAN can be too wide, as four were by 15 to 23% in our tests."], "structure": {"cell": {"a": 7.962, "b": 8.099, "c": 12.647}, "sites": [["Ca", "8c", 0.2356, 0.0946, 0.1691], ["Cr", "8c", 0.1281, 0.6182, 0.8757], ["O", "8c", 0.0041, 0.7249, 0.3998], ["O", "8c", 0.0262, 0.0296, 0.3133], ["O", "8c", 0.0896, 0.6548, 0.6096], ["O", "8c", 0.2076, 0.5522, 0.9855], ["O", "8c", 0.2193, 0.1731, 0.794], ["H", "8c", 0.0203, 0.1673, 0.8557], ["H", "8c", 0.0646, 0.6616, 0.5339]], "relaxed_in": "r²SCAN", "starting_structure": "a measured one from the Crystallography Open Database"}, "ground_state": {"method": "r²SCAN", "program": "dft", "energy_above_hull_meV_per_atom": 8, "magnetic_order": "none"}, "notes_on_the_results": {"notes": ["The DFT code has no result, since this run didn't finish."]}, "run_times": {"this_calculation": ["r²SCAN single point with Bader charges, stopped by an error, 3 runs (72 atoms, 75 k-points): 13 to 17 min each on 16 vCPUs (AMD EPYC), summing to 43 min."]}}